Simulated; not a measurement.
{"material": "PdCoO₂ on GaN(0001)", "family": "contacts to nitride semiconductors", "design": {"semiconductor": "GaN", "face": "(0001)", "contact": "PdCoO2"}, "name": "PdCoO₂ on GaN(0001)", "semiconductor": "GaN", "semiconductor_face": "(0001)", "contact": "PdCoO2", "contact_structure": "delafossite", "contact_space_group": "R-3m", "spin": "none, so any magnetic order is left out", "terminating_element": null, "segregated_element": null, "method": "Periodic cells of alternating semiconductor and contact, each with two interfaces and its own orientation of the contact, which takes the strain. The learned potential PET-MAD chose each cell's endings and arrangement. Our DFT code then relaxed all but the semiconductor's middle in r²SCAN (PAW, 480 eV). A barrier joins r²SCAN's Fermi level to the bulk's HSE06 band edges through the electrostatic potential in that middle, with spin–orbit coupling in the valence edge. It is the named face's, and the interface energy is the mean of that face's and the opposite one's. The interface energy is against the bulk semiconductor and the strained contact, whose strain energy is the learned potential's, at the chemical potentials given, which are in the middle of any range that is left free, and against the pure element for any added atoms. That with no reservoir has each cell at the potentials that favour it least, of those that the two crystals allow. A relaxation has settled once its forces are under 0.12 eV/Å and the next step promises under 0.03 eV, or once they are under 0.35 eV/Å and two steps have gained under 0.03 eV.", "check_against_measurements": {"summary": "This method failed its comparison with measurements on such contacts. Against published electron barriers of 13 contacts on GaN and AlN, it was 1.16 eV off (root mean square), though studies of n-type and p-type layers differ by more than that among themselves. Within one study, the difference between two contacts was 1.00 eV off, which is worse than the 0.42 eV of predicting none. AlGaN₂, BN, most compounds and interface energies are unchecked. That comparison came before the search was made to favour stoichiometric faces, and a rerun of most of its cases was still worse than predicting none. The calculated gaps of GaN and AlN are 3.15 and 5.61 eV, against a measured 3.43 (Liu et al., MRS Proceedings) and 6.02 (Physical Review B 82, 075208, 2010). So these values are this method's, and aren't known to be a real contact's.", "properties": {}}, "notes": ["on this polar face the barrier is rough, as the potential's slope in the semiconductor's middle is followed in a straight line to the face", "every interface is clean and at 0 K; the search lets the outer 3 to 4 Å of each crystal mix, which for a reactive metal can take up most or all of the contact, as that may be only 11 Å thick", "the search is short and can miss the lowest arrangement, and the barriers have no image lowering or band bending", "the k-mesh is shifted to leave out the zone's centre, so states at a band's very edge aren't sampled; a negative barrier means that the Fermi level lies in the band, and its size is rough", "VASP supplied the band edges' small steps from the k-mesh to the true extrema, and the spin–orbit shift", "in choosing the cells, any more or less N than a stoichiometric face has was priced at whichever end of the semiconductor's range of chemical potentials favours it least", "the search could add or remove outer atoms, so the element that meets the contact needn't be the one that usually ends this face"], "caution": "Some of these results are doubtful; see the notes after them.", "electron_barrier_eV": 0.75, "hole_barrier_eV": 2.4, "hse06_band_gap_eV": 3.15, "interface_energy_J_per_m2": -1.64, "interface_energy_with_no_reservoir_J_per_m2": 0.64, "values_are": "means over the cells", "cells_without_a_result": 0, "barrier_standard_error_eV": 0.27, "barrier_standard_error_is": "from the 0.27 eV by which such a contact's cells usually scatter", "chemical_potentials_against_the_elements_eV": {"Ga": -0.65, "N": -0.65, "Pd": -1.44, "Co": -1.44, "O": -0.72}, "cells": [{"contact_face": "(0001)", "contact_strains_percent": [-0.5, -0.5], "area_angstrom2": 61.6, "formula": "Co18Ga70N63O45Pd18", "electron_barrier_eV": 0.75, "hole_barrier_eV": 2.4, "interface_energy_J_per_m2": -1.64, "rough_electron_barrier_at_the_opposite_face_eV": -0.09, "k_mesh": [4, 4, 1], "largest_force_eV_per_angstrom": 0.014, "relaxation_settled": true, "thickest_mixed_layer_angstrom": 0.0, "contact_atoms": 81, "contact_atoms_over_3.6_angstrom_from_the_semiconductors": 45, "structure_from_the_learned_potential": {"lattice_angstrom": [[-1.594, 8.284, 0.0], [-6.377, -5.523, 0.0], [1.577, -0.927, 37.742]], "species": ["Pd", "Pd", "Pd", "Pd", "Pd", "Pd", "Pd", "Pd", "Pd", "O", "O", "O", "O", "O", "O", "O", "O", "O", "Ga", "Ga", "Ga", "Ga", "Ga", "Ga", "Ga", "N", "N", "N", "N", "N", "N", "N", "Ga", "Ga", "Ga", "Ga", "Ga", "Ga", "Ga", "N", "N", "N", "N", "N", "N", "N", "Ga", "Ga", "Ga", "Ga", "Ga", "Ga", "Ga", "N", "N", "N", "N", "N", "N", "N", "Ga", "Ga", "Ga", "Ga", "Ga", "Ga", "Ga", "N", "N", "N", "N", "N", "N", "N", "Ga", "Ga", "Ga", "Ga", "Ga", "Ga", "Ga", "N", "N", "N", "N", "N", "N", "N", "Ga", "Ga", "Ga", "Ga", "Ga", "Ga", "Ga", "N", "N", "N", "N", "N", "N", "N", "Ga", "Ga", "Ga", "Ga", "Ga", "Ga", "Ga", "N", "N", "N", "N", "N", "N", "N", "Ga", "Ga", "Ga", "Ga", "Ga", "Ga", "Ga", "N", "N", "N", "N", "N", "N", "N", "Ga", "Ga", "Ga", "Ga", "Ga", "Ga", "Ga", "N", "N", "N", "N", "N", "N", "N", "Ga", "Ga", "Ga", "Ga", "Ga", "Ga", "Ga", "O", "O", "O", "O", "O", "O", "O", "O", "O", "Co", "Co", "Co", "Co", "Co", "Co", "Co", "Co", "Co", "O", "O", "O", "O", "O", "O", "O", "O", "O", "Pd", "Pd", "Pd", "Pd", "Pd", "Pd", "Pd", "Pd", "Pd", "O", "O", "O", "O", "O", "O", "O", "O", "O", "Co", "Co", "Co", "Co", "Co", "Co", "Co", "Co", "Co", "O", "O", "O", "O", "O", "O", "O", "O", "O"], "cartesian_positions_angstrom": [[-5.242, 0.736, -15.374], [-1.513, 6.94, -15.373], [-5.975, 3.371, -15.374], [-3.116, 2.346, -15.35], [-0.461, 1.645, -15.352], [-1.182, 4.294, -15.351], [-4.803, -1.907, -15.334], [-3.904, 5.071, -15.333], [-2.427, -0.4, -15.333], [-5.097, 1.0, -13.271], [-1.359, 6.682, -13.269], [-6.28, 3.364, -13.271], [-4.341, 4.77, -13.24], [-4.849, -1.381, -13.241], [-1.95, -0.626, -13.239], [-6.623, -3.637, -13.232], [-3.02, 2.038, -13.231], [-1.498, 4.363, -13.232], [-2.936, 5.79, -12.68], [-4.667, -3.108, -12.682], [-3.537, 0.078, -12.68], [-4.642, 2.8, -12.666], [-6.404, -0.136, -12.666], [-0.098, 0.099, -12.667], [-1.588, 2.762, -12.402], [-4.757, -2.831, -10.749], [-3.133, 5.577, -10.747], [-3.256, 0.018, -10.747], [-4.748, 2.775, -10.739], [-0.021, 0.022, -10.739], [-6.377, -0.031, -10.739], [-1.59, 2.763, -10.55], [-6.372, 1.843, -10.105], [-4.726, 4.616, -10.07], [-4.793, -0.97, -10.07], [-1.625, -0.88, -10.07], [-3.219, 1.821, -9.994], [-1.59, 4.645, -9.994], [-6.336, -3.7, -9.994], [-6.374, 1.842, -8.153], [-1.603, -0.908, -8.128], [-4.764, 4.608, -8.129], [-4.784, -0.936, -8.128], [-1.592, 4.615, -8.078], [-3.195, 1.835, -8.078], [-6.363, -3.686, -8.078], [-6.363, 0.008, -7.459], [-4.791, 2.769, -7.459], [-1.591, 8.272, -7.459], [-1.591, 2.763, -7.446], [-4.766, -2.764, -7.449], [-3.188, 5.538, -7.449], [-3.196, -0.008, -7.449], [-4.778, -2.761, -5.509], [-6.37, 0.003, -5.516], [-3.189, -0.003, -5.51], [-4.786, 2.764, -5.516], [0.002, -0.006, -5.516], [-1.593, 2.761, -5.506], [-3.188, 5.526, -5.51], [-6.374, -3.684, -4.867], [-1.59, 4.605, -4.867], [-4.781, -0.921, -4.862], [-6.375, 1.842, -4.863], [-1.593, -0.919, -4.862], [-3.189, 1.842, -4.867], [-4.78, 4.603, -4.862], [-6.377, -3.682, -2.917], [-1.594, 4.602, -2.917], [-4.783, -0.92, -2.917], [-6.377, 1.841, -2.917], [-1.594, -0.92, -2.917], [-3.188, 1.841, -2.917], [-4.783, 4.602, -2.917], [-4.783, -2.761, -2.277], [-6.377, 0.0, -2.277], [-3.188, 0.0, -2.277], [-4.783, 2.761, -2.277], [0.0, 0.0, -2.277], [-1.594, 2.761, -2.277], [-3.188, 5.522, -2.277], [-4.783, -2.761, -0.32], [-6.377, 0.0, -0.32], [-3.188, 0.0, -0.32], [-4.783, 2.761, -0.32], [0.0, 0.0, -0.32], [-1.594, 2.761, -0.32], [-3.188, 5.522, -0.32], [-6.377, -3.682, 0.32], [-1.594, 4.602, 0.32], [-4.783, -0.92, 0.32], [-6.377, 1.841, 0.32], [-1.594, -0.92, 0.32], [-3.188, 1.841, 0.32], [-4.783, 4.602, 0.32], [-6.377, -3.682, 2.277], [-1.594, 4.602, 2.277], [-4.783, -0.92, 2.277], [-6.377, 1.841, 2.277], [-1.594, -0.92, 2.277], [-3.188, 1.841, 2.277], [-4.783, 4.602, 2.277], [-4.783, -2.761, 2.917], [-6.377, 0.0, 2.917], [-3.188, 0.0, 2.917], [-4.783, 2.761, 2.917], [0.0, 0.0, 2.917], [-1.594, 2.761, 2.917], [-3.188, 5.522, 2.917], [-4.78, -2.764, 4.875], [-6.378, -0.001, 4.873], [-3.19, -0.0, 4.873], [-4.784, 2.76, 4.873], [-0.005, -0.003, 4.874], [-1.596, 2.765, 4.875], [-3.19, 5.522, 4.873], [-6.378, -3.682, 5.499], [-1.596, 4.607, 5.509], [-4.783, -0.921, 5.502], [-6.379, 1.84, 5.502], [-1.6, -0.924, 5.509], [-3.19, 1.841, 5.502], [-4.779, 4.599, 5.509], [-6.379, -3.683, 7.455], [-6.384, 1.839, 7.46], [-4.782, -0.925, 7.46], [-3.19, 1.844, 7.46], [-1.61, -0.927, 7.471], [-4.774, 4.592, 7.471], [-1.595, 4.616, 7.471], [-1.595, 2.772, 8.076], [-4.776, -2.769, 8.076], [-0.013, -0.004, 8.076], [-4.79, 2.749, 8.096], [-3.199, 0.01, 8.096], [-6.366, 0.002, 8.096], [-3.191, 5.522, 8.122], [-1.584, 2.784, 10.032], [-4.773, -2.787, 10.032], [-0.032, -0.002, 10.033], [-4.809, 2.721, 10.058], [-6.336, -0.0, 10.058], [-3.215, 0.037, 10.058], [-3.192, 5.521, 10.11], [-6.381, -3.682, 10.598], [-1.529, 4.611, 10.701], [-1.641, -0.867, 10.703], [-4.811, 4.537, 10.703], [-3.187, 1.89, 10.708], [-4.745, -0.951, 10.709], [-6.427, 1.82, 10.71], [-2.737, 2.668, 12.498], [-4.301, -1.73, 12.499], [-7.328, 1.822, 12.5], [-6.383, -3.682, 12.508], [-5.281, 3.789, 12.51], [-7.028, -0.941, 12.511], [-2.058, -0.088, 12.512], [-4.788, 0.919, 12.521], [-3.196, 5.523, 12.652], [-1.592, 1.503, 13.51], [-5.882, -2.141, 13.51], [-6.893, 3.396, 13.51], [-4.275, 2.454, 13.532], [-6.374, 0.597, 13.532], [-3.717, -0.293, 13.532], [-2.172, 4.273, 13.572], [-4.788, 5.26, 13.573], [-2.625, 7.032, 13.573], [-1.085, 3.027, 14.473], [-4.816, -3.342, 14.474], [-0.494, 0.312, 14.473], [-5.318, -0.624, 14.478], [-3.187, 1.232, 14.477], [-5.859, 2.15, 14.478], [-1.582, 5.787, 14.511], [-3.77, 3.992, 14.511], [-2.637, -1.499, 14.511], [-4.801, -3.364, 16.481], [-0.52, 0.305, 16.481], [-5.856, 2.146, 16.48], [-2.651, -1.524, 16.503], [-1.596, 5.807, 16.503], [-5.32, -0.622, 16.481], [-3.745, 3.99, 16.503], [-1.076, 3.048, 16.481], [-3.191, 1.227, 16.48], [-4.79, -3.376, 18.482], [-0.539, 0.3, 18.482], [-5.856, 2.147, 18.479], [-2.662, -1.539, 18.496], [-1.606, 5.823, 18.496], [-5.325, -0.621, 18.479], [-3.729, 3.989, 18.496], [-1.075, 3.064, 18.483], [-3.193, 1.223, 18.479], [-4.26, -1.845, 19.45], [-6.387, -3.686, 19.444], [-5.326, 3.681, 19.45], [-2.131, -0.003, 19.45], [-7.45, 1.837, 19.45], [-4.792, 0.916, 19.433], [-3.198, 5.518, 19.464], [-6.919, -0.928, 19.45], [-2.666, 2.758, 19.45], [-3.727, -0.304, 20.393], [-5.856, -2.154, 20.403], [-4.795, 5.219, 20.418], [-1.6, 1.53, 20.404], [-6.918, 3.374, 20.403], [-4.265, 2.449, 20.394], [-2.658, 7.053, 20.418], [-6.38, 0.606, 20.394], [-2.138, 4.284, 20.419]]}, "structure_relaxed_in_r2scan": {"lattice_angstrom": [[-1.594, 8.284, 0.0], [-6.377, -5.523, 0.0], [1.585, -0.916, 37.781]], "species": ["Pd", "Pd", "Pd", "Pd", "Pd", "Pd", "Pd", "Pd", "Pd", "O", "O", "O", "O", "O", "O", "O", "O", "O", "Ga", "Ga", "Ga", "Ga", "Ga", "Ga", "Ga", "N", "N", "N", "N", "N", "N", "N", "Ga", "Ga", "Ga", "Ga", "Ga", "Ga", "Ga", "N", "N", "N", "N", "N", "N", "N", "Ga", "Ga", "Ga", "Ga", "Ga", "Ga", "Ga", "N", "N", "N", "N", "N", "N", "N", "Ga", "Ga", "Ga", "Ga", "Ga", "Ga", "Ga", "N", "N", "N", "N", "N", "N", "N", "Ga", "Ga", "Ga", "Ga", "Ga", "Ga", "Ga", "N", "N", "N", "N", "N", "N", "N", "Ga", "Ga", "Ga", "Ga", "Ga", "Ga", "Ga", "N", "N", "N", "N", "N", "N", "N", "Ga", "Ga", "Ga", "Ga", "Ga", "Ga", "Ga", "N", "N", "N", "N", "N", "N", "N", "Ga", "Ga", "Ga", "Ga", "Ga", "Ga", "Ga", "N", "N", "N", "N", "N", "N", "N", "Ga", "Ga", "Ga", "Ga", "Ga", "Ga", "Ga", "N", "N", "N", "N", "N", "N", "N", "Ga", "Ga", "Ga", "Ga", "Ga", "Ga", "Ga", "O", "O", "O", "O", "O", "O", "O", "O", "O", "Co", "Co", "Co", "Co", "Co", "Co", "Co", "Co", "Co", "O", "O", "O", "O", "O", "O", "O", "O", "O", "Pd", "Pd", "Pd", "Pd", "Pd", "Pd", "Pd", "Pd", "Pd", "O", "O", "O", "O", "O", "O", "O", "O", "O", "Co", "Co", "Co", "Co", "Co", "Co", "Co", "Co", "Co", "O", "O", "O", "O", "O", "O", "O", "O", "O"], "cartesian_positions_angstrom": [[-5.236, 0.739, -15.357], [-1.5, 6.936, -15.358], [-5.988, 3.376, -15.358], [-3.108, 2.333, -15.336], [-0.467, 1.649, -15.34], [-1.209, 4.297, -15.337], [-4.819, -1.906, -15.308], [-3.923, 5.077, -15.308], [-2.416, -0.414, -15.311], [-5.105, 1.014, -13.237], [-1.346, 6.678, -13.23], [-6.293, 3.354, -13.236], [-4.358, 4.761, -13.173], [-4.858, -1.367, -13.175], [-1.94, -0.634, -13.178], [-6.621, -3.628, -13.185], [-3.016, 2.027, -13.191], [-1.516, 4.362, -13.188], [-2.93, 5.786, -12.693], [-4.681, -3.114, -12.692], [-3.542, 0.086, -12.695], [-4.641, 2.809, -12.675], [-6.403, -0.144, -12.671], [-0.108, 0.098, -12.673], [-1.593, 2.762, -12.384], [-4.762, -2.834, -10.725], [-3.133, 5.576, -10.725], [-3.259, 0.02, -10.728], [-4.75, 2.773, -10.72], [-0.025, 0.021, -10.718], [-6.379, -0.034, -10.717], [-1.593, 2.762, -10.524], [-6.376, 1.841, -10.118], [-4.728, 4.615, -10.08], [-4.796, -0.973, -10.079], [-1.63, -0.881, -10.08], [-3.224, 1.82, -9.998], [-1.593, 4.645, -9.996], [-6.339, -3.702, -9.997], [-6.376, 1.841, -8.144], [-1.606, -0.908, -8.119], [-4.765, 4.607, -8.119], [-4.786, -0.937, -8.118], [-1.593, 4.614, -8.066], [-3.197, 1.835, -8.067], [-6.366, -3.686, -8.066], [-6.364, 0.007, -7.464], [-4.793, 2.768, -7.464], [-1.593, 8.271, -7.465], [-1.593, 2.762, -7.45], [-4.767, -2.766, -7.454], [-3.19, 5.537, -7.454], [-3.198, -0.009, -7.453], [-4.778, -2.762, -5.506], [-6.371, 0.003, -5.513], [-3.19, -0.003, -5.506], [-4.787, 2.764, -5.513], [0.001, -0.006, -5.514], [-1.594, 2.761, -5.502], [-3.189, 5.526, -5.506], [-6.375, -3.685, -4.869], [-1.591, 4.605, -4.869], [-4.782, -0.922, -4.864], [-6.376, 1.841, -4.865], [-1.595, -0.919, -4.864], [-3.191, 1.842, -4.869], [-4.781, 4.603, -4.864], [-6.377, -3.682, -2.917], [-1.594, 4.602, -2.917], [-4.783, -0.92, -2.917], [-6.377, 1.841, -2.917], [-1.594, -0.92, -2.917], [-3.188, 1.841, -2.917], [-4.783, 4.602, -2.917], [-4.783, -2.761, -2.277], [-6.377, 0.0, -2.277], [-3.188, 0.0, -2.277], [-4.783, 2.761, -2.277], [0.0, 0.0, -2.277], [-1.594, 2.761, -2.277], [-3.188, 5.522, -2.277], [-4.783, -2.761, -0.32], [-6.377, 0.0, -0.32], [-3.188, 0.0, -0.32], [-4.783, 2.761, -0.32], [0.0, 0.0, -0.32], [-1.594, 2.761, -0.32], [-3.188, 5.522, -0.32], [-6.377, -3.682, 0.32], [-1.594, 4.602, 0.32], [-4.783, -0.92, 0.32], [-6.377, 1.841, 0.32], [-1.594, -0.92, 0.32], [-3.188, 1.841, 0.32], [-4.783, 4.602, 0.32], [-6.377, -3.682, 2.277], [-1.594, 4.602, 2.277], [-4.783, -0.92, 2.277], [-6.377, 1.841, 2.277], [-1.594, -0.92, 2.277], [-3.188, 1.841, 2.277], [-4.783, 4.602, 2.277], [-4.783, -2.761, 2.917], [-6.377, 0.0, 2.917], [-3.188, 0.0, 2.917], [-4.783, 2.761, 2.917], [0.0, 0.0, 2.917], [-1.594, 2.761, 2.917], [-3.188, 5.522, 2.917], [-4.78, -2.764, 4.866], [-6.377, -0.0, 4.865], [-3.189, 0.0, 4.865], [-4.784, 2.76, 4.865], [-0.004, -0.002, 4.866], [-1.595, 2.765, 4.866], [-3.189, 5.522, 4.865], [-6.378, -3.682, 5.502], [-1.595, 4.607, 5.511], [-4.783, -0.921, 5.506], [-6.379, 1.84, 5.506], [-1.6, -0.924, 5.511], [-3.189, 1.842, 5.506], [-4.779, 4.599, 5.511], [-6.378, -3.682, 7.448], [-6.383, 1.84, 7.452], [-4.781, -0.924, 7.452], [-3.188, 1.845, 7.452], [-1.609, -0.926, 7.461], [-4.774, 4.593, 7.462], [-1.593, 4.616, 7.462], [-1.594, 2.772, 8.085], [-4.775, -2.769, 8.085], [-0.012, -0.005, 8.085], [-4.789, 2.748, 8.103], [-3.198, 0.01, 8.102], [-6.365, 0.002, 8.102], [-3.19, 5.522, 8.126], [-1.584, 2.785, 10.029], [-4.77, -2.785, 10.029], [-0.029, -0.003, 10.029], [-4.806, 2.724, 10.05], [-6.337, -0.001, 10.05], [-3.212, 0.036, 10.05], [-3.19, 5.522, 10.098], [-6.379, -3.682, 10.607], [-1.533, 4.611, 10.716], [-1.636, -0.87, 10.717], [-4.809, 4.541, 10.717], [-3.191, 1.885, 10.723], [-4.746, -0.944, 10.723], [-6.418, 1.818, 10.724], [-2.738, 2.666, 12.491], [-4.299, -1.73, 12.49], [-7.327, 1.819, 12.489], [-6.382, -3.684, 12.504], [-5.276, 3.786, 12.505], [-7.029, -0.938, 12.505], [-2.06, -0.094, 12.506], [-4.788, 0.918, 12.504], [-3.195, 5.52, 12.649], [-1.594, 1.501, 13.517], [-5.88, -2.141, 13.517], [-6.892, 3.392, 13.517], [-4.27, 2.449, 13.542], [-6.374, 0.6, 13.542], [-3.721, -0.297, 13.542], [-2.169, 4.275, 13.583], [-4.785, 5.253, 13.584], [-2.63, 7.03, 13.584], [-1.083, 3.025, 14.482], [-4.817, -3.345, 14.482], [-0.495, 0.312, 14.481], [-5.324, -0.622, 14.49], [-3.186, 1.224, 14.491], [-5.854, 2.152, 14.489], [-1.581, 5.794, 14.523], [-3.763, 3.986, 14.524], [-2.644, -1.505, 14.524], [-4.804, -3.359, 16.506], [-0.518, 0.306, 16.505], [-5.853, 2.148, 16.507], [-2.651, -1.523, 16.529], [-1.594, 5.809, 16.528], [-5.32, -0.618, 16.509], [-3.746, 3.991, 16.528], [-1.078, 3.05, 16.506], [-3.188, 1.226, 16.509], [-4.79, -3.37, 18.512], [-0.536, 0.301, 18.513], [-5.853, 2.148, 18.508], [-2.661, -1.536, 18.527], [-1.605, 5.823, 18.524], [-5.322, -0.619, 18.511], [-3.728, 3.99, 18.525], [-1.076, 3.066, 18.513], [-3.188, 1.225, 18.512], [-4.257, -1.843, 19.486], [-6.384, -3.684, 19.476], [-5.325, 3.683, 19.48], [-2.127, -0.002, 19.486], [-7.447, 1.836, 19.482], [-4.788, 0.918, 19.47], [-3.196, 5.52, 19.496], [-6.917, -0.926, 19.482], [-2.665, 2.762, 19.486], [-3.723, -0.303, 20.442], [-5.856, -2.152, 20.448], [-4.795, 5.218, 20.463], [-1.596, 1.531, 20.45], [-6.918, 3.372, 20.443], [-4.268, 2.453, 20.439], [-2.654, 7.05, 20.464], [-6.376, 0.605, 20.436], [-2.139, 4.29, 20.463]]}}], "notes_on_the_results": {"notes": ["a negative interface energy may mean that the two crystals gain by reacting, or may come from where a free chemical potential was put in its range. The barrier is that of the arrangements found, and another search could give a different one", "the search could add or remove atoms at the chemical potentials given, as if from a reservoir, and the interface energy includes what that gained; had the two crystals been their only source, with pure elements left over, the same cells would give 0.64 J/m², or less if those elements reacted in turn"]}, "run_times": ["structure search with the learned potential PET-MAD, 2 runs (93 to 214 atoms): 409 to 1,087 s each on 16 vCPUs (AMD EPYC).", "r²SCAN relaxation in our DFT code (214 atoms): 363 s on 16 vCPUs (AMD EPYC).", "r²SCAN single point in our DFT code (214 atoms): 1,740 s on 16 vCPUs (AMD EPYC)."]}